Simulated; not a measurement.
{"property": "hyperfine couplings of a paramagnetic defect, as ESR and ENDOR would see them", "host": "anatase TiO₂", "formula": "TiO2", "defect": "vanadium (V, which isn't a vacancy) on a site of Ti", "symbol": "V_Ti", "charge": 2, "spin_S": "1/2", "method": "Every coupling is calculated by DFT, and not measured, in the plane-wave PAW program VASP 6.6.1 (a patched build), with the tensors as in Szász, Hornos, Marsman and Gali (Phys. Rev. B 88, 075202). Each is under its method's name: the screened hybrid HSE06; DD-PBE0, an unscreened hybrid with a share of 1/ε∞ = 0.166 of exact exchange (with ε∞ from r²SCAN in our DFT code); the meta-GGA r²SCAN; or the GGA PBEsol. With less exact exchange a trapped carrier tends to spread further. The cell has 162 sites, on r²SCAN's lattice from our DFT code, with the Γ point alone, a cutoff of 400 eV and the PAW files O, Ti_sv and V_pv. The starting structure and the spin came from an earlier search over sites, shapes and spins, in r²SCAN and HSE06 in our DFT code. HSE06 relaxed it at that spin, aiming at forces under 0.05 eV/Å. Each method was then made self-consistent at that one structure and spin, from HSE06's orbitals. The contact term includes VASP's perturbative term for the core's polarisation at O, Ti and V, which VASP finds with a GGA's potential in every method. The calculation is scalar-relativistic, with no spin–orbit coupling, and so has no g shift and no orbital term. It has no vibrations either. Nuclear spins, moments and abundances are from EasySpin's table, after Stone (IAEA INDC(NDS)-0658 and 0650). For V the quadrupole moment is from Stone's later table (INDC(NDS)-0833).", "lab_check": "For transition-metal guests' own nuclei, the method missed its check against 28 measured couplings: HSE06's median error in a coupling's size was 39%, with 8 within 30%. DD-PBE0's was 39%, r²SCAN's 51% and PBEsol's 48%. Even the 16 d³ and d⁵ ions of V to Fe, which have little orbital moment, were all too small in size in HSE06, by 30 to 57%. The 5 d⁷ and d⁸ ions of Co, Ni and Cu, whose orbital term is left out, were all too large, by 15 to 216%. For nuclei other than transition-metal guests' own, the method passed its check against 73 measured couplings of 45 centres: HSE06's median error in a coupling's size was 7%, with 65 within 30%. DD-PBE0's was 7%, r²SCAN's 10% and PBEsol's 19%. HSE06's median error in 16 measured quadrupole couplings' sizes was 8%, and 58 of 71 centres had the point group of their source's model. Signs weren't checked, and many of the measured values were read from abstracts or from others' tables. Another 8 measured centres have no finished calculation.", "known_error": "In tests in HSE06 on a few centres, the largest coupling of the atom with the most spin changed by up to 7% in a cell twice as large (5 centres, in SiC, AlN, Si₃N₄ and HfO₂), by up to 3% with a higher cutoff and finer grids (9 centres), and by under 1% when relaxed further (10). In the first two of those tests, weaker couplings changed by up to 11% and 6%. All of those were at the Γ point. For five more centres in smaller cells of InGaZnO₄, In₂O₃ and ZnO, three of them at a mean-value point, the higher cutoff and finer grids changed none by over 4%. In narrower gaps the spin reaches further, and the errors are larger: for Se⁺ in Si, in PBEsol, 512 sites on a mesh changed the nearest Si's coupling by about 20%, and a weaker one by over a factor of two. Each PAW file was tested on a few small radicals or free ions, against all-electron X2C in PySCF in the same functional, with the coupling's operator by our own code. Each isotope below has VASP's error in a for the worst test with s-like spin, and for the worst with pure p or d spin, whose a comes from polarisation alone, where there was such a test. Those errors are percentages of the all-electron HSE06 value, and a positive one lies on the side away from zero. With p or d spin, much of r²SCAN's and PBEsol's difference from HSE06 in a is this error in the core's treatment, so b and the atoms' spins compare the functionals more fairly. The field gradients weren't tested in that way. Quadrupole couplings of B, Zn, Ga, Ge and In may be somewhat off. Searching 47 defects again, with three times the random moves, found a state that was over 0.1 eV lower at 5 of their 154 stable charges (3%), all in oxides.", "definitions": "Couplings are for H = S·A·I, with the state's whole spin S, and include the sign of the isotope's magnetic moment. The isotropic part a is the contact term. The axial part b is half of the dipolar principal value of largest size, so an axial tensor has a + 2b along its axis and a − b across it. At g = 2, 28.0 MHz splits a line by 1 mT. Vzz is the electric field gradient's principal value of largest size, and η is |Vxx − Vyy|/|Vzz|. In the methods other than HSE06, b and Vzz are from the principal values whose axes lie nearest to HSE06's. An atom's spin is the net spin, in electrons, of all the space that is nearer to it than to any other atom, so a vacancy's is shared among its neighbours. The parts by angular momentum are those within its PAW sphere, which misses much of a diffuse orbital and can take in some of a neighbour's. Places are in Å from the defect's middle. They and the axes are in the Cartesian frame of the primitive cell below. A small v is a vacancy.", "notes": ["The search met a lower state, at this charge or another, in which the host had rearranged further or another defect had formed. That state wasn't taken as a start."], "structure_in_HSE06": {"in_words": "One V lies on a 6-fold site of Ti, with 6 O at 1.69 to 2.09 Å.", "atoms_as_element_x_y_z_spin": ["V 0.00 0.00 0.00 -0.03", "O 1.67 0.05 0.29 -0.01", "O -0.25 -1.74 -0.32 0.05", "O -0.21 0.06 1.84 0.01", "O -0.25 1.86 -0.37 0.04", "O -0.16 0.04 -1.92 0.00", "O -2.07 0.05 0.25 0.89"]}, "spin_on_all_atoms_by_element": {"HSE06": {"O": 1.07, "Ti": -0.04, "V": -0.03}, "DD-PBE0": {"O": 1.07, "Ti": -0.04, "V": -0.03}, "r²SCAN": {"O": 1.08, "Ti": -0.05, "V": -0.03}, "PBEsol": {"O": 1.07, "Ti": -0.05, "V": -0.02}}, "isotopes": {"⁵¹V": {"I": "7/2", "γ/2π_MHz/T": 11.213, "Q_barn": -0.052, "natural_abundance_percent": 99.75, "tests_on_radicals": {"with pure d spin": {"all_electron_a_in_HSE06_MHz": -278, "VASP's_error_percent": {"HSE06": 1, "PBEsol": 5}}}}, "¹⁷O": {"I": "5/2", "γ/2π_MHz/T": -5.774, "Q_barn": -0.0256, "natural_abundance_percent": 0.038, "tests_on_radicals": {"with s-like spin": {"all_electron_a_in_HSE06_MHz": -275, "VASP's_error_percent": {"HSE06": 3, "r²SCAN": 15, "PBEsol": 6}}, "with pure p spin": {"all_electron_a_in_HSE06_MHz": -58.8, "VASP's_error_percent": {"HSE06": 5, "r²SCAN": 69, "PBEsol": 19}}, "VASP's_error_in_b_in_HSE06_percent": 2}}, "⁴⁷Ti": {"I": "5/2", "γ/2π_MHz/T": -2.404, "Q_barn": 0.302, "natural_abundance_percent": 7.44, "tests_on_radicals": {"with pure d spin": {"all_electron_a_in_HSE06_MHz": 54.8, "VASP's_error_percent": {"HSE06": 21, "r²SCAN": -7}}, "with s-like spin": {"all_electron_a_in_HSE06_MHz": -40.1, "VASP's_error_percent": {"HSE06": -18, "r²SCAN": 28, "PBEsol": -20}}, "VASP's_error_in_b_in_HSE06_percent": 6}}}, "about_the_shells": "No symmetry was imposed on the runs. The approximate point group has those of the crystal's operations that keep the nearby atoms within 0.07 Å (0.2 Å in a flexible network, if its bonds match), and the main spins and their couplings within 15%, in HSE06 or on a mesh if one was run. Spins and tensors are averaged over it, since the supercell and its k-point often have less symmetry than the defect. Where they split like nuclei by more than that, the group found is too low. A shell is the nuclei of one element that lie about as far from the defect's middle and whose principal values match within about 5% of the largest, by symmetry or by chance. Its values are their mean, and its place, neighbours and axis are those of one of them. Only the defect's own atoms, those with the most spin and the most strongly coupled are given, and none that lies nearly as close to the defect's image in the next cell. The values are for one frozen structure, whose spin can be gathered on fewer atoms than ESR finds. A real centre that hops or tunnels between like distortions shows their average, and one on another of the host's sites may differ.", "approximate_point_group": "C1", "shells": [{"nucleus": "⁵¹V", "count": 1, "role": "the defect's own", "place_Å": "0.00 0.00 0.00", "from_the_nearest_atom_with_the_most_spin_Å": 2.09, "neighbours": "6 O at 1.69 to 2.09 Å", "spin_on_each_atom": {"HSE06": -0.031, "DD-PBE0": -0.029, "r²SCAN": -0.028, "PBEsol": -0.024}, "spin_in_its_sphere_in_HSE06": {"s": -0.001, "p": -0.004, "d": -0.029}, "isotropic_a_MHz": {"HSE06": -15.6, "DD-PBE0": -14.5, "r²SCAN": -16.2, "PBEsol": -13.4}, "core's_part_of_a_in_HSE06_MHz": 7.66, "axial_b_MHz": {"HSE06": 1.61, "DD-PBE0": 1.4, "r²SCAN": 1.46, "PBEsol": 0.94}, "principal_values_in_HSE06_MHz": [-18.6, -15.9, -12.4], "quadrupole_coupling_eQVzz/h_MHz": {"HSE06": -4.23, "DD-PBE0": -4.1, "r²SCAN": -4.04, "PBEsol": -3.8}, "η_in_HSE06": 0.69}, {"nucleus": "¹⁷O", "count": 1, "role": "the one with the most spin in HSE06", "place_Å": "-2.07 0.05 0.25", "neighbours": "2 Ti at 2.07 to 2.23 Å and 1 V at 2.09 Å", "spin_on_each_atom": {"HSE06": 0.89, "DD-PBE0": 0.853, "r²SCAN": 0.83, "PBEsol": 0.69}, "spin_in_its_sphere_in_HSE06": {"s": 0.013, "p": 0.711}, "isotropic_a_MHz": {"HSE06": -51.5, "DD-PBE0": -43.4, "r²SCAN": -99.6, "PBEsol": -26.4}, "core's_part_of_a_in_HSE06_MHz": 113, "axial_b_MHz": {"HSE06": -130, "DD-PBE0": -125, "r²SCAN": -122, "PBEsol": -99.5}, "principal_values_in_HSE06_MHz": [-311, 79.3, 77.4], "axis_of_b_in_HSE06": "0.01 1.00 0.00", "quadrupole_coupling_eQVzz/h_MHz": {"HSE06": -14.0, "DD-PBE0": -13.4, "r²SCAN": -12.9, "PBEsol": -9.89}, "η_in_HSE06": 0.26}, {"nucleus": "¹⁷O", "count": 1, "place_Å": "-0.25 -1.74 -0.32", "from_the_nearest_atom_with_the_most_spin_Å": 2.62, "neighbours": "1 V at 1.79 Å and 2 Ti at 2.08 to 2.10 Å", "spin_on_each_atom": {"HSE06": 0.046, "DD-PBE0": 0.052, "r²SCAN": 0.056, "PBEsol": 0.074}, "spin_in_its_sphere_in_HSE06": {"s": 0.001, "p": 0.041}, "isotropic_a_MHz": {"HSE06": -9.4, "DD-PBE0": -8.58, "r²SCAN": -11.6, "PBEsol": -6.74}, "core's_part_of_a_in_HSE06_MHz": 6.79, "axial_b_MHz": {"HSE06": -7.94, "DD-PBE0": -8.8, "r²SCAN": -9.34, "PBEsol": -11.5}, "principal_values_in_HSE06_MHz": [-25.3, -1.66, -1.26], "axis_of_b_in_HSE06": "0.90 -0.39 -0.20", "quadrupole_coupling_eQVzz/h_MHz": {"HSE06": -2.36, "DD-PBE0": -2.15, "r²SCAN": -1.96, "PBEsol": -1.66}, "η_in_HSE06": 0.88}, {"nucleus": "¹⁷O", "count": 1, "place_Å": "-0.25 1.86 -0.37", "from_the_nearest_atom_with_the_most_spin_Å": 2.64, "neighbours": "1 V at 1.91 Å and 2 Ti at 1.99 to 2.01 Å", "spin_on_each_atom": {"HSE06": 0.038, "DD-PBE0": 0.044, "r²SCAN": 0.05, "PBEsol": 0.07}, "spin_in_its_sphere_in_HSE06": {"s": 0.001, "p": 0.034}, "isotropic_a_MHz": {"HSE06": -9.29, "DD-PBE0": -8.6, "r²SCAN": -11.4, "PBEsol": -6.96}, "core's_part_of_a_in_HSE06_MHz": 5.5, "axial_b_MHz": {"HSE06": -6.64, "DD-PBE0": -7.61, "r²SCAN": -8.37, "PBEsol": -10.9}, "principal_values_in_HSE06_MHz": [-22.6, -2.79, -2.52], "axis_of_b_in_HSE06": "0.86 0.45 -0.23", "quadrupole_coupling_eQVzz/h_MHz": {"HSE06": -2.68, "DD-PBE0": -2.48, "r²SCAN": -2.25, "PBEsol": -1.93}, "η_in_HSE06": 0.48}, {"nucleus": "¹⁷O", "count": 2, "place_Å": "-3.93 -1.82 -0.40", "from_the_nearest_atom_with_the_most_spin_Å": 2.72, "neighbours": "3 Ti at 1.91 to 2.00 Å", "spin_on_each_atom": {"HSE06": 0.035, "DD-PBE0": 0.042, "r²SCAN": 0.046, "PBEsol": 0.06}, "spin_in_its_sphere_in_HSE06": {"s": 0.001, "p": 0.032}, "isotropic_a_MHz": {"HSE06": -8.58, "DD-PBE0": -8.08, "r²SCAN": -10.8, "PBEsol": -6.58}, "core's_part_of_a_in_HSE06_MHz": 5.19, "axial_b_MHz": {"HSE06": -6.27, "DD-PBE0": -7.15, "r²SCAN": -7.8, "PBEsol": -9.43}, "principal_values_in_HSE06_MHz": [-21.1, -2.39, -2.24], "axis_of_b_in_HSE06": "0.88 0.40 0.24", "quadrupole_coupling_eQVzz/h_MHz": {"HSE06": -1.13, "DD-PBE0": -1.06, "r²SCAN": -0.97, "PBEsol": -1.01}, "η_in_HSE06": 0.91}, {"nucleus": "⁴⁷Ti", "count": 1, "place_Å": "-4.12 0.05 -0.05", "from_the_nearest_atom_with_the_most_spin_Å": 2.07, "neighbours": "6 O at 1.84 to 2.07 Å", "spin_on_each_atom": {"HSE06": -0.023, "DD-PBE0": -0.024, "r²SCAN": -0.025, "PBEsol": -0.022}, "spin_in_its_sphere_in_HSE06": {"s": -0.001, "p": -0.003, "d": -0.023}, "isotropic_a_MHz": {"HSE06": 3.17, "DD-PBE0": 2.87, "r²SCAN": 4.81, "PBEsol": 2.47}, "core's_part_of_a_in_HSE06_MHz": -1.21, "axial_b_MHz": {"HSE06": -0.19, "DD-PBE0": -0.18, "r²SCAN": -0.22, "PBEsol": -0.12}, "principal_values_in_HSE06_MHz": [3.38, 3.34, 2.79], "axis_of_b_in_HSE06": "0.15 0.00 0.99", "quadrupole_coupling_eQVzz/h_MHz": {"HSE06": 21.1, "DD-PBE0": 20.7, "r²SCAN": 20.4, "PBEsol": 19.2}, "η_in_HSE06": 0.14}, {"nucleus": "⁴⁷Ti", "count": 1, "place_Å": "-2.14 0.06 2.48", "from_the_nearest_atom_with_the_most_spin_Å": 2.23, "neighbours": "6 O at 1.88 to 2.23 Å", "spin_on_each_atom": {"HSE06": -0.009, "DD-PBE0": -0.009, "r²SCAN": -0.011, "PBEsol": -0.009}, "spin_in_its_sphere_in_HSE06": {"s": -0.001, "p": -0.002, "d": -0.008}, "isotropic_a_MHz": {"HSE06": 2.08, "DD-PBE0": 1.92, "r²SCAN": 2.83, "PBEsol": 1.7}, "core's_part_of_a_in_HSE06_MHz": -0.49, "axial_b_MHz": {"HSE06": 0.07, "DD-PBE0": 0.06, "r²SCAN": 0.1, "PBEsol": 0.06}, "principal_values_in_HSE06_MHz": [2.22, 2.02, 2.0], "axis_of_b_in_HSE06": "0.37 0.00 0.93", "quadrupole_coupling_eQVzz/h_MHz": {"HSE06": 24.0, "DD-PBE0": 23.1, "r²SCAN": 23.1, "PBEsol": 19.9}, "η_in_HSE06": 0.92}], "agreement_between_methods": {"about": "Each is against HSE06. The overlap is 1 − Σ|s − s′|/Σ(|s| + |s′|) over all atoms, and is 1 where their spins are the same. The counts and the mean are over the shells above that have a principal value of 5 MHz or more in HSE06, and the mean is of the changes' sizes, in the principal value whose axis lies nearest to that of HSE06's largest.", "DD-PBE0": {"overlap_of_the_atoms'_spins": 0.97, "shells_with_the_same_sign_of_a": "5 of 5", "same_strongest_shell": true, "mean_change_in_the_largest_principal_value_percent": 6}, "r²SCAN": {"overlap_of_the_atoms'_spins": 0.94, "shells_with_the_same_sign_of_a": "5 of 5", "same_strongest_shell": true, "mean_change_in_the_largest_principal_value_percent": 17}, "PBEsol": {"overlap_of_the_atoms'_spins": 0.82, "shells_with_the_same_sign_of_a": "5 of 5", "same_strongest_shell": true, "mean_change_in_the_largest_principal_value_percent": 22}}, "host_crystal": {"space_group": "I4_1/amd", "primitive_cell_Å": ["-3.7775 0.0000 0.0000", "0.0000 -3.7775 0.0000", "1.8888 1.8888 4.7904"], "supercell_matrix": [[2, -1, 2], [1, -2, -2], [4, 1, 1]], "nearest_image_Å": 12.8}, "run_times": ["a rough start in PBEsol or PBEsol+U, an HSE06 relaxation, and the couplings in HSE06 and then in the three other methods, in VASP (162 atoms): 27,286 s on 16 vCPUs (Intel Xeon)."]}